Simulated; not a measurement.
{"formula": "Sr2Ni3Sn5", "space_group": "Ibam", "property": "plasma frequency and Fermi velocity", "method": {"name": "r²SCAN", "program": "The DFT code and BoltzTraP2 26.3.1", "known_error": "In our tests on 28 metals, its plasma frequencies missed the measured ones by 13% in the median and were mostly too high, most of all in the magnets Fe and FeSn, at 1.7 and 2.6 times the measured."}, "notes": ["BoltzTraP2 interpolated the bands from 4508 irreducible k-points. The sums over the Fermi surface are at 300 K, without spin–orbit coupling. The plasma frequency is Drude's, unscreened. All electrons are taken to have one mean free path λ, which isn't calculated. Correlations that make electrons heavier are left out."], "values": {"plasma_frequency_eV": 3.45, "rms_fermi_velocity_1e5_m_per_s": 5.07, "resistivity_times_mean_free_path_1e-16_ohm_m2": 22.2, "lowest_plasma_frequency_eV": 3.38, "highest_plasma_frequency_eV": 3.58, "resistivity_times_mean_free_path_along_best_axis_1e-16_ohm_m2": 20.5, "resistivity_times_mean_free_path_along_worst_axis_1e-16_ohm_m2": 23.9}, "structure": {"cell": {"a": 10.779, "b": 12.808, "c": 6.435}, "sites": [["Sr", "8j", 0.2425, 0.361, 0], ["Ni", "4a", 0, 0, 0.25], ["Ni", "8j", 0.1131, 0.6289, 0], ["Sn", "4b", 0.5, 0, 0.25], ["Sn", "8g", 0, 0.2455, 0.25], ["Sn", "8j", 0.1537, 0.0942, 0]], "relaxed_in": "r²SCAN", "starting_structure": "a calculated one from the Alexandria database"}, "ground_state": {"method": "r²SCAN", "program": "dft", "energy_above_hull_meV_per_atom": 37, "magnetic_order": "none"}, "notes_on_the_results": {"notes": ["The plasma frequency is 3.58 eV along b, 3.39 along c and 3.38 along a, with a root mean square of 3.45. On their own k-mesh, these sums have 0.39 states per eV and atom at the Fermi level.", "The resistivity times λ is 20.5 × 10⁻¹⁶ Ω m² along b, 22.4 along c and 23.9 along a, with a harmonic mean of 22.2."]}, "run_times": {"this_property": ["r²SCAN single point with band energies, 17 runs (20 atoms, 96 k-points): from 25 s (bands at 38 k-points) to 2.5 min (bands at 751 k-points) on 16 vCPUs, summing to 23 min.", "BoltzTraP2, band interpolation and Boltzmann transport, 5 runs (20 atoms): from 3 s (7 bands, 38 irreducible k-points) to 17 s (8 bands, 1,362 irreducible k-points) on 4 vCPUs (AMD EPYC), summing to 31 s.", "BoltzTraP2, band interpolation and Boltzmann transport (20 atoms, 8 bands, 4,508 irreducible k-points): 75 s on 32 vCPUs (AMD EPYC).", "Together these used 6.9 vCPU-hours."]}}